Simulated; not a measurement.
{"formula": "Ti16C5N3", "space_group": "Cm", "property": "plasma frequency and Fermi velocity", "method": {"name": "r²SCAN", "program": "The DFT code and BoltzTraP2 26.3.1", "known_error": "In our tests on 28 metals, its plasma frequencies missed the measured ones by 13% in the median and were mostly too high, most of all in the magnets Fe and FeSn, at 1.7 and 2.6 times the measured."}, "notes": ["BoltzTraP2 interpolated the bands from 488 irreducible k-points. The sums over the Fermi surface are at 300 K, without spin–orbit coupling. The plasma frequency is Drude's, unscreened. All electrons are taken to have one mean free path λ, which isn't calculated. Correlations that make electrons heavier are left out."], "values": {"plasma_frequency_eV": 1.74, "rms_fermi_velocity_1e5_m_per_s": 1.5, "resistivity_times_mean_free_path_1e-16_ohm_m2": 27.1, "lowest_plasma_frequency_eV": 1.3, "highest_plasma_frequency_eV": 1.93, "resistivity_times_mean_free_path_along_best_axis_1e-16_ohm_m2": 23.1, "resistivity_times_mean_free_path_along_worst_axis_1e-16_ohm_m2": 40.7}, "structure": {"cell": {"a": 10.431, "b": 6.018, "c": 9.84, "beta": 90.16}, "sites": [["Ti", "2a", 0, 0, 0], ["Ti", "2a", -0.0002, 0, 0.4978], ["Ti", "2a", 0.1615, 0, 0.2655], ["Ti", "2a", 0.3297, 0, 0.7732], ["Ti", "2a", 0.4913, 0, 0.0161], ["Ti", "2a", 0.5044, 0, 0.5119], ["Ti", "2a", 0.6624, 0, 0.2742], ["Ti", "2a", 0.8368, 0, 0.7599], ["Ti", "4b", 0.081, 0.2429, 0.7637], ["Ti", "4b", 0.2436, 0.2589, 0.5139], ["Ti", "4b", 0.2509, 0.2399, 0.0131], ["Ti", "4b", 0.4177, 0.254, 0.2626], ["C", "2a", 0.3285, 0, 0.1442], ["C", "2a", 0.6624, 0, 0.643], ["C", "2a", 0.8309, 0, 0.3875], ["C", "4b", 0.415, 0.2493, 0.8873], ["N", "2a", 0.1654, 0, 0.8873], ["N", "4b", 0.0815, 0.2503, 0.3872]], "relaxed_in": "r²SCAN", "starting_structure": "a calculated one from the Alexandria database"}, "ground_state": {"method": "r²SCAN", "program": "dft", "energy_above_hull_meV_per_atom": 34, "magnetic_order": "none"}, "notes_on_the_results": {"notes": ["The plasma frequency is 1.93 eV along b, 1.91 at 3° from the normal to the bc plane and 1.30 at 3° from c, with a root mean square of 1.74. On their own k-mesh, these sums have 0.67 states per eV and atom at the Fermi level.", "The resistivity times λ is 23.1 × 10⁻¹⁶ Ω m² along b, 23.3 at 4° from the normal to the bc plane and 40.7 at 4° from c, with a harmonic mean of 27.1."]}, "run_times": {"this_property": ["r²SCAN single point with band energies, 5 runs (24 atoms, 160 k-points): from 51 s (bands at 78 k-points) to 2.6 min (bands at 488 k-points) on 16 vCPUs (AMD EPYC), summing to 8.1 min.", "BoltzTraP2, band interpolation and Boltzmann transport, 3 runs (24 atoms): from 4 s (11 bands, 78 irreducible k-points) to 7 s (12 bands, 488 irreducible k-points) on 4 vCPUs (AMD EPYC), summing to 17 s.", "Together these used 2.2 vCPU-hours."]}}